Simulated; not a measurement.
{"material": "amorphous SiO₂/largely crystalline HfO₂ with an oxide layer of 75% Nd and 25% Sr", "family": "dipole layers between amorphous silica and largely crystalline hafnia", "design": {"dopant": "Nd", "codopant": "Sr", "share": 25}, "added_cations_1e14_per_cm2": {"Nd": 5.44, "Sr": 1.81}, "method": "Learned potentials made this structure. NEP89 quenched the two films, and PET-MAD relaxed them, and then, with every mass set to 25 u, melted the middle of the stack at 5000 K, held it at 3200 K for 4.5 ps, cooled it to 1400 K in 9 ps and then to 100 K, and relaxed it. r²SCAN in our DFT code at 500 eV (PAW, Γ point, dipole correction) then relaxed it for up to 12 steps, towards 0.12 eV/Å. Atoms tagged 0 stayed where the potentials put them, and those tagged 2 moved as one body. The undoped stacks' and crystalline oxides' values were calculated beforehand in our DFT code, with the same PAW files. A threshold shift is the vacuum step of a blank, which is the same stack with a layer of HfO₂, less this stack's. The learned potential is poor for open 4f shells, so it melted La in place of Nd, and only the DFT relaxation tells the two apart. There Nd is trivalent, with its 4f electrons held in the core, so their levels are left out of the gap.", "check_against_measurements": "This method missed its check: for six elements, differences between mean shifts were 0.32 V off, where 0.25 was allowed and predicting no change gives 0.44. That supports a large change's direction, and not its size. The other quantities are unchecked. No measured shift was compared for Nd. Measured with Sr alone, in other stacks: the most negative of five caps of unknown dose (Kirsch et al., Applied Physics Letters, 2008), whose shifts were 0.25 to 0.6 V in size (Sivasubramani et al., VLSI Symposium 2007).", "limits": "There is no silicon channel, gate metal or fixed charge, and the layer was put at the interface by hand. The potentials have no explicit long-range electrostatics. PET-MAD's energies favour large dipoles more than r²SCAN's do, so it probably exaggerates differences between layers. The slab's free faces can set its gap. The melt's height is fixed by an assumed volume for each oxide, which the added thickness mostly repeats.", "note": "This is one small glass. Its step scatters from glass to glass by 0.6 to 1.2 V, depending on the layer, so only the mean of many is a prediction. A state's shares are as our DFT code divides it among the atoms, and another division would give other shares.", "caution": "Some of these results are doubtful; see the notes after them.", "zero_of_the_shifts": "The blank only adds HfO₂ to HfO₂, which should shift nothing, yet its vacuum step lies 0.26 ± 0.05 V from that of the stack with no layer, for an unknown cause. So the zero of these shifts is unsure by about that much, and those from the blank were mostly more negative than the measured ones.", "threshold_shift_of_all_cells_V": {"mean": -0.916, "standard_error": 0.079, "cells": 127, "mean_from_the_stack_with_no_layer": -0.652}, "r2SCAN": {"vacuum_step_hafnia_less_silica_eV": -0.59, "slab_gap_eV": 3.837, "highest_filled_state_shares": {"Si": 0.01, "O": 0.94, "Hf": 0.01, "Sr": 0.01, "Nd": 0.03}, "lowest_empty_state_shares": {"Si": 0.04, "O": 0.57, "Hf": 0.09, "Sr": 0.06, "Nd": 0.25}, "threshold_shift_V": -0.658, "largest_force_left_eV_per_angstrom": 0.105, "dopants": {"Nd": {"effective_coordination_number": 4.53, "oxygen_bond_angstrom": 2.327, "share_of_its_oxygens_on_Si": 0.45, "share_of_its_oxygens_on_Hf": 0.4}, "Sr": {"effective_coordination_number": 5.88, "oxygen_bond_angstrom": 2.609, "share_of_its_oxygens_on_Si": 0.25, "share_of_its_oxygens_on_Hf": 0.5}}, "Si_O_Si_bridges": 44, "oxygens_on_one_Si": 8, "O_O_bonds": 0}, "structure_from_the_learned_potentials": {"cell_angstrom": [10.5, 10.5, 29.0], "elements": "Si O O O O O O Si O Si O O Si O Si Si O O O O O O O Si O Si Si Si O Si O O Si O Si O O O Si Si O O O O O O Si Si O O O O O O Si Si O O O O O Si Si O O O O Si O Si O Si Hf O O Hf O O Hf Hf Hf O O Hf O O Hf O O O O O O Hf Hf O O Hf O O O O O O O O Hf O O Hf O O Hf Hf O O Hf O O O O O O Hf O Hf O O O Hf O O O Hf Hf Hf Hf O O O O O Hf Hf O Sr O O O O O Nd Nd Nd O O O Nd Nd Nd O Sr O", "tags": "1110101010101110100110010101011000111110100101100001110011010011010000012111122211122211212122121112111211122212212212112221211112122121212122221111111111111111111", "positions_angstrom": [[8.443, 5.017, 11.609], [2.452, 9.6, 11.616], [9.758, 5.536, 14.563], [4.388, 4.452, 5.941], [2.298, 6.917, 11.525], [7.135, 4.186, 5.874], [1.167, 0.149, 13.697], [8.097, 5.47, 6.25], [9.77, 4.338, 12.189], [2.338, 1.19, 5.685], [6.466, 1.566, 9.641], [5.652, 2.505, 7.318], [5.459, 7.296, 9.493], [6.928, 6.614, 9.688], [10.263, 4.166, 13.784], [0.326, 8.301, 8.31], [8.035, 9.157, 11.288], [5.387, 7.601, 7.919], [7.51, 8.94, 6.852], [7.856, 1.955, 11.98], [4.484, 5.421, 12.401], [2.685, 3.723, 7.653], [7.8, 0.941, 7.443], [2.408, 2.72, 10.69], [9.202, 10.196, 5.297], [6.45, 1.732, 11.272], [0.176, 9.542, 5.628], [3.409, 5.731, 11.208], [9.549, 5.746, 5.549], [2.469, 0.291, 12.764], [1.368, 4.145, 14.053], [5.148, 8.707, 5.657], [6.307, 1.23, 8.09], [0.181, 9.492, 7.242], [1.648, 8.344, 11.029], [6.222, 8.459, 13.058], [9.466, 8.142, 9.224], [4.242, 6.316, 9.937], [7.347, 5.226, 8.957], [5.132, 10.328, 5.913], [7.988, 4.38, 10.18], [1.743, 5.409, 5.713], [5.978, 4.854, 8.155], [2.668, 4.302, 10.967], [0.517, 6.892, 7.52], [3.443, 2.091, 9.546], [5.643, 4.291, 12.748], [0.481, 6.482, 5.946], [0.49, 7.967, 5.16], [2.345, 2.781, 5.228], [3.814, 0.568, 5.368], [5.514, 8.604, 10.427], [1.538, 8.455, 9.397], [8.82, 6.635, 11.496], [2.765, 4.144, 6.083], [6.256, 7.944, 6.588], [5.478, 3.001, 11.737], [5.909, 0.278, 11.768], [8.501, 5.274, 7.825], [3.786, 0.33, 13.625], [6.557, 0.323, 5.25], [7.849, 10.387, 6.181], [6.35, 9.234, 11.681], [0.072, 8.522, 11.551], [1.267, 0.123, 5.056], [1.143, 2.588, 9.586], [5.297, 0.058, 7.539], [2.272, 2.344, 8.399], [1.971, 1.234, 7.269], [5.749, 4.013, 6.764], [7.004, 6.656, 5.97], [9.159, 8.066, 10.806], [9.934, 2.278, 23.509], [4.568, 0.545, 19.963], [7.073, 4.15, 20.216], [0.406, 5.755, 19.734], [9.825, 3.799, 19.481], [3.536, 4.027, 23.936], [2.093, 7.525, 22.414], [4.684, 5.775, 23.502], [3.113, 3.967, 18.499], [7.032, 9.248, 18.299], [4.512, 7.577, 19.997], [9.932, 5.777, 23.518], [5.934, 5.776, 21.917], [5.976, 0.525, 23.883], [0.571, 2.257, 19.861], [1.795, 4.068, 20.256], [8.784, 7.528, 23.944], [4.306, 9.28, 18.14], [8.787, 0.534, 23.944], [9.839, 0.628, 19.763], [8.785, 4.026, 23.939], [4.683, 9.273, 23.508], [0.46, 9.235, 19.777], [0.683, 9.27, 21.932], [4.336, 2.291, 18.156], [8.095, 4.254, 18.412], [7.444, 4.167, 16.531], [0.727, 4.029, 23.882], [9.424, 5.91, 18.188], [4.257, 5.764, 18.288], [6.612, 7.406, 15.633], [3.211, 9.274, 22.12], [9.773, 7.509, 20.126], [1.841, 0.472, 20.235], [3.105, 7.589, 18.383], [8.463, 2.278, 22.12], [0.727, 0.527, 23.882], [7.349, 7.527, 22.41], [6.871, 5.976, 18.324], [3.536, 7.525, 23.934], [9.934, 9.277, 23.519], [5.567, 5.81, 19.887], [8.462, 9.279, 22.133], [3.208, 5.776, 22.119], [8.284, 0.395, 18.494], [0.69, 2.276, 21.926], [4.549, 3.986, 20.022], [7.069, 0.487, 20.29], [0.682, 5.78, 21.93], [3.214, 2.274, 22.125], [5.977, 4.032, 23.882], [5.713, 2.25, 19.783], [3.536, 0.523, 23.938], [5.638, 9.307, 19.799], [1.755, 2.293, 18.286], [7.063, 7.554, 20.318], [1.677, 5.735, 18.18], [7.35, 0.528, 22.416], [1.79, 7.486, 20.161], [8.461, 5.778, 22.129], [5.976, 7.522, 23.878], [8.31, 7.568, 18.719], [7.347, 4.029, 22.41], [3.106, 0.522, 18.41], [4.682, 2.276, 23.515], [1.73, 9.253, 18.229], [5.936, 2.282, 21.932], [7.253, 2.262, 18.429], [0.726, 7.528, 23.892], [5.937, 9.272, 21.925], [2.098, 4.025, 22.41], [2.099, 0.524, 22.411], [7.13, 5.014, 12.588], [0.44, 10.302, 16.069], [8.984, 9.8, 14.296], [9.645, 2.696, 14.161], [3.187, 7.323, 16.328], [5.5, 3.886, 14.292], [2.216, 1.761, 11.963], [9.633, 0.677, 12.678], [3.785, 2.156, 15.194], [8.164, 7.64, 14.117], [3.217, 4.205, 16.433], [9.554, 9.131, 18.173], [9.084, 1.126, 16.864], [1.571, 5.683, 15.751], [5.531, 5.562, 16.2], [7.61, 2.188, 15.379], [5.712, 1.091, 15.604], [4.832, 9.317, 15.429], [2.831, 0.489, 16.441]]}, "structure_after_r2SCAN": {"cell_angstrom": [10.5, 10.5, 29.0], "elements": "Si O O O O O O Si O Si O O Si O Si Si O O O O O O O Si O Si Si Si O Si O O Si O Si O O O Si Si O O O O O O Si Si O O O O O O Si Si O O O O O Si Si O O O O Si O Si O Si Hf O O Hf O O Hf Hf Hf O O Hf O O Hf O O O O O O Hf Hf O O Hf O O O O O O O O Hf O O Hf O O Hf Hf O O Hf O O O O O O Hf O Hf O O O Hf O O O Hf Hf Hf Hf O O O O O Hf Hf O Sr O O O O O Nd Nd Nd O O O Nd Nd Nd O Sr O", "tags": "1110101010101110100110010101011000111110100101100001110011010011010000012111122211122211212122121112111211122212212212112221211112122121212122221111111111111111111", "positions_angstrom": [[8.455, 4.951, 11.605], [2.447, 9.632, 11.583], [9.683, 5.346, 14.552], [4.388, 4.452, 5.941], [2.32, 6.941, 11.5], [7.135, 4.186, 5.874], [1.037, 0.184, 13.563], [8.097, 5.47, 6.25], [9.766, 4.24, 12.165], [2.338, 1.19, 5.685], [6.433, 1.521, 9.644], [5.652, 2.505, 7.318], [5.459, 7.293, 9.485], [6.925, 6.605, 9.694], [10.2, 3.966, 13.763], [0.326, 8.301, 8.31], [8.04, 9.115, 11.252], [5.387, 7.601, 7.919], [7.51, 8.94, 6.852], [7.916, 1.885, 11.898], [4.521, 5.413, 12.321], [2.685, 3.723, 7.653], [7.8, 0.941, 7.443], [2.398, 2.749, 10.669], [9.202, 10.196, 5.297], [6.48, 1.682, 11.272], [0.176, 9.542, 5.628], [3.411, 5.742, 11.166], [9.549, 5.746, 5.549], [2.397, 0.337, 12.722], [1.289, 3.936, 14.054], [5.148, 8.707, 5.657], [6.307, 1.23, 8.09], [0.181, 9.492, 7.242], [1.657, 8.366, 11.009], [6.226, 8.343, 12.994], [9.47, 8.101, 9.223], [4.231, 6.319, 9.888], [7.347, 5.22, 8.96], [5.132, 10.328, 5.913], [7.975, 4.355, 10.169], [1.743, 5.409, 5.713], [5.978, 4.854, 8.155], [2.652, 4.331, 10.93], [0.517, 6.892, 7.52], [3.447, 2.115, 9.535], [5.631, 4.265, 12.732], [0.481, 6.482, 5.946], [0.49, 7.967, 5.16], [2.345, 2.781, 5.228], [3.814, 0.568, 5.368], [5.507, 8.615, 10.395], [1.546, 8.471, 9.376], [8.835, 6.579, 11.507], [2.765, 4.144, 6.083], [6.256, 7.944, 6.588], [5.524, 2.958, 11.744], [5.951, 0.232, 11.811], [8.501, 5.274, 7.825], [3.677, 0.359, 13.639], [6.557, 0.323, 5.25], [7.849, 10.387, 6.181], [6.36, 9.18, 11.662], [0.077, 8.51, 11.529], [1.267, 0.123, 5.056], [1.14, 2.606, 9.565], [5.297, 0.058, 7.539], [2.272, 2.344, 8.399], [1.971, 1.234, 7.269], [5.749, 4.013, 6.764], [7.004, 6.656, 5.97], [9.172, 8.012, 10.811], [9.633, 2.289, 23.389], [4.289, 0.551, 19.854], [6.788, 4.146, 20.122], [0.134, 5.769, 19.604], [9.56, 3.802, 19.366], [3.235, 4.038, 23.816], [1.793, 7.536, 22.294], [4.384, 5.786, 23.382], [2.855, 3.958, 18.396], [6.745, 9.252, 18.156], [4.218, 7.595, 19.887], [9.631, 5.788, 23.398], [5.633, 5.787, 21.797], [5.675, 0.536, 23.763], [0.3, 2.263, 19.746], [1.519, 4.083, 20.139], [8.483, 7.539, 23.824], [4.041, 9.278, 18.026], [8.487, 0.545, 23.824], [9.562, 0.651, 19.591], [8.484, 4.037, 23.819], [4.382, 9.284, 23.388], [0.168, 9.247, 19.65], [0.383, 9.282, 21.812], [4.097, 2.287, 18.028], [7.831, 4.268, 18.35], [7.214, 4.218, 16.458], [0.426, 4.04, 23.762], [9.137, 5.924, 18.102], [3.965, 5.777, 18.2], [6.416, 7.33, 15.638], [2.911, 9.285, 22.0], [9.481, 7.531, 20.014], [1.552, 0.483, 20.125], [2.838, 7.602, 18.256], [8.162, 2.29, 22.0], [0.427, 0.538, 23.762], [7.048, 7.538, 22.29], [6.576, 5.964, 18.236], [3.235, 7.536, 23.815], [9.634, 9.288, 23.399], [5.27, 5.827, 19.785], [8.161, 9.29, 22.013], [2.907, 5.787, 21.999], [8.007, 0.393, 18.329], [0.39, 2.287, 21.807], [4.276, 3.978, 19.905], [6.793, 0.491, 20.152], [0.381, 5.791, 21.81], [2.914, 2.285, 22.006], [5.676, 4.043, 23.762], [5.456, 2.246, 19.657], [3.236, 0.534, 23.818], [5.366, 9.313, 19.678], [1.502, 2.296, 18.178], [6.769, 7.574, 20.195], [1.382, 5.676, 18.019], [7.049, 0.54, 22.296], [1.498, 7.472, 20.002], [8.16, 5.79, 22.009], [5.675, 7.533, 23.758], [8.023, 7.578, 18.599], [7.046, 4.04, 22.29], [2.838, 0.526, 18.315], [4.382, 2.287, 23.395], [1.459, 9.277, 18.114], [5.636, 2.293, 21.812], [7.016, 2.28, 18.311], [0.425, 7.539, 23.772], [5.636, 9.283, 21.805], [1.797, 4.036, 22.29], [1.798, 0.536, 22.291], [7.145, 4.96, 12.606], [0.259, 10.265, 15.971], [8.994, 9.356, 14.288], [9.495, 2.524, 14.109], [2.938, 7.301, 16.21], [5.408, 3.882, 14.276], [2.255, 1.809, 11.943], [9.442, 0.4, 12.758], [3.705, 2.127, 15.218], [8.0, 7.341, 14.135], [3.08, 4.184, 16.333], [9.281, 9.129, 18.052], [8.821, 1.093, 16.694], [1.421, 5.603, 15.658], [5.285, 5.526, 16.191], [7.449, 2.315, 15.336], [5.64, 1.084, 15.581], [4.764, 9.31, 15.389], [2.623, 0.505, 16.348]]}, "notes_on_the_results": {"known_limit": "Where our DFT code holds a lanthanide's 4f shell in the core, it uses pslibrary's PAW files with an added f projector. That projector was set by agreement with VASP, so a repeat in VASP isn't wholly independent. "}, "run_times": ["melt and quench of 2 cells with the learned potential PET-MAD, 64 runs (163 atoms): 2,033 to 6,012 s each on 4 vCPUs (AMD EPYC, Intel Xeon).", "r²SCAN relaxation in our DFT code, 127 runs (163 atoms): 137 to 803 s each on 16 vCPUs (AMD EPYC, Intel Xeon).", "HSE06 single point in our DFT code, 4 runs (163 atoms): 498 to 912 s each on 16 vCPUs (AMD EPYC, Intel Xeon)."]}